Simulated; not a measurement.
{"series": "Ions by the loss of NH2 from MCl2(NH2), in the gas", "what_changes": "the central atom, M", "about": "These values are gathered from the members' own records, and the series may have further members that aren't given here. A pair of members is compared in the methods that have both. The methods disagree on it if two put it in opposite orders, each by more than any stated margin, and it's otherwise too close to tell if one is within that margin. Signs are counted likewise. A percentage is null where the mean size is within the margin. Agreement between methods doesn't show that they're right.", "quantities": [{"quantity": "the threshold at 0 K of dissociative attachment, with the electron on what is lost, in eV", "methods_and_checks": ["A threshold is the least energy that an electron has to bring for the parts at rest, with no barrier or resonance calculated, and a negative one means that the step gives out energy. Single points in PySCF, in a triple-zeta basis with diffuse functions (quadruple zeta for CCSD(T)), on ωB97X-D3(BJ) structures, with a shared spin–orbit shift and, unless the value is vertical, zero-point energy. A member may never have been made. Each ion has the lowest form that any start reached. Other isomers weren't searched for, and may lie lower. Thresholds of attachment aren't checked against measurements."], "members": [{"member": "e⁻ + TiCl2(NH2) → TiCl2 + NH2⁻", "ωB97M-V": 3.12, "PBE0-D3(BJ)": 3.26, "r²SCAN-D4": 3.39, "B2GP-PLYP-D3(BJ)": 3.2, "CCSD(T)": 3.28}, {"member": "e⁻ + ZrCl2(NH2) → ZrCl2 + NH2⁻", "ωB97M-V": 3.89, "PBE0-D3(BJ)": 3.91, "r²SCAN-D4": 3.89, "B2GP-PLYP-D3(BJ)": 3.91, "CCSD(T)": 3.88}, {"member": "e⁻ + HfCl2(NH2) → HfCl2 + NH2⁻", "note": "In the reference determinant of CCSD(T), HfCl2 is a mixture of spins (⟨S²⟩ is 0.51, against 0.00 for a pure singlet), which makes CCSD(T) and B2GP-PLYP-D3(BJ) less sure.", "ωB97M-V": 3.75, "PBE0-D3(BJ)": 4.03, "r²SCAN-D4": 4.11, "B2GP-PLYP-D3(BJ)": 3.92, "CCSD(T)": 3.76}, {"member": "e⁻ + TaCl2(NH2) → TaCl2 + NH2⁻", "note": "The methods disagree on the spin of TaCl2(NH2): the triplet is lower in PBE0-D3(BJ), by up to 0.06 eV. The relaxed TaCl2(NH2) is taken as the singlet in every method. The methods disagree on the spin of TaCl2: the doublet is lower in ωB97M-V, by up to 0.03 eV. The relaxed TaCl2 is taken as the quartet in every method. Its own record has more doubts.", "ωB97M-V": 3.9, "PBE0-D3(BJ)": 3.79, "r²SCAN-D4": 3.85, "B2GP-PLYP-D3(BJ)": 3.84, "CCSD(T)": 3.67}, {"member": "e⁻ + MoCl2(NH2) → MoCl2 + NH2⁻", "ωB97M-V": 2.96, "PBE0-D3(BJ)": 3.06, "r²SCAN-D4": 3.05, "B2GP-PLYP-D3(BJ)": 3.06, "CCSD(T)": 2.97}, {"member": "e⁻ + WCl2(NH2) → WCl2 + NH2⁻", "note": "The triplet of WCl2 lies too close to its quintet to be sure of its spin.", "ωB97M-V": 3.62, "PBE0-D3(BJ)": 3.69, "r²SCAN-D4": 3.67, "B2GP-PLYP-D3(BJ)": 3.7, "CCSD(T)": 3.52}, {"member": "e⁻ + RuCl2(NH2) → RuCl2 + NH2⁻", "ωB97M-V": 1.51, "PBE0-D3(BJ)": 1.63, "r²SCAN-D4": 1.75, "B2GP-PLYP-D3(BJ)": 1.67, "CCSD(T)": 1.48}, {"member": "e⁻ + CoCl2(NH2) → CoCl2 + NH2⁻", "note": "In B2GP-PLYP-D3(BJ), CoCl2(NH2) slid away from the electronic state that it started in.", "ωB97M-V": 0.57, "PBE0-D3(BJ)": 0.95, "r²SCAN-D4": 1.4, "B2GP-PLYP-D3(BJ)": 0.36, "CCSD(T)": 0.71}, {"member": "e⁻ + RhCl2(NH2) → RhCl2 + NH2⁻", "note": "The methods disagree on the spin of RhCl2(NH2): the triplet is lower in ωB97M-V, by up to 0.02 eV. The relaxed RhCl2(NH2) is taken as the singlet in every method.", "ωB97M-V": 1.29, "PBE0-D3(BJ)": 1.55, "r²SCAN-D4": 1.78, "B2GP-PLYP-D3(BJ)": 1.83, "CCSD(T)": 1.6}, {"member": "e⁻ + IrCl2(NH2) → IrCl2 + NH2⁻", "ωB97M-V": 1.86, "PBE0-D3(BJ)": 2.16, "r²SCAN-D4": 2.15, "B2GP-PLYP-D3(BJ)": 2.21, "CCSD(T)": 2.0}, {"member": "e⁻ + BCl2(NH2) → BCl2 + NH2⁻", "ωB97M-V": 5.2, "PBE0-D3(BJ)": 5.11, "r²SCAN-D4": 4.92, "B2GP-PLYP-D3(BJ)": 5.08, "CCSD(T)": 5.03}, {"member": "e⁻ + AlCl2(NH2) → AlCl2 + NH2⁻", "ωB97M-V": 3.97, "PBE0-D3(BJ)": 3.83, "r²SCAN-D4": 3.79, "B2GP-PLYP-D3(BJ)": 3.89, "CCSD(T)": 3.88}, {"member": "e⁻ + GaCl2(NH2) → GaCl2 + NH2⁻", "ωB97M-V": 3.0, "PBE0-D3(BJ)": 3.0, "r²SCAN-D4": 2.93, "B2GP-PLYP-D3(BJ)": 3.04, "CCSD(T)": 3.06}, {"member": "e⁻ + InCl2(NH2) → InCl2 + NH2⁻", "ωB97M-V": 2.28, "PBE0-D3(BJ)": 2.24, "r²SCAN-D4": 2.15, "B2GP-PLYP-D3(BJ)": 2.23, "CCSD(T)": 2.26}, {"member": "e⁻ + SiCl2(NH2) → SiCl2 + NH2⁻", "ωB97M-V": 1.94, "PBE0-D3(BJ)": 2.29, "r²SCAN-D4": 2.36, "B2GP-PLYP-D3(BJ)": 2.13, "CCSD(T)": 1.99}, {"member": "e⁻ + GeCl2(NH2) → GeCl2 + NH2⁻", "ωB97M-V": 0.9, "PBE0-D3(BJ)": 1.12, "r²SCAN-D4": 1.14, "B2GP-PLYP-D3(BJ)": 0.98, "CCSD(T)": 0.9}, {"member": "e⁻ + SnCl2(NH2) → SnCl2 + NH2⁻", "ωB97M-V": 0.59, "PBE0-D3(BJ)": 0.74, "r²SCAN-D4": 0.77, "B2GP-PLYP-D3(BJ)": 0.54, "CCSD(T)": 0.51}], "agreement": {"margin": 0.05, "all methods": {"on_each_member's_sign": {"agree": 17, "disagree": 0}, "on_each_pair's_order": {"agree": 123, "disagree": 11, "too_close_to_tell": 2}}, "PBE0-D3(BJ) against ωB97M-V": {"on_each_member's_sign": {"agree": 17, "disagree": 0}, "on_each_pair's_order": {"agree": 127, "disagree": 4, "too_close_to_tell": 5}, "mean_difference": 0.118, "mean_absolute_difference_as_percent_of_the_mean_size": 6.2, "mean_absolute_difference_in_changes_between_members_as_percent_of_their_mean_size": 12.1}, "r²SCAN-D4 against ωB97M-V": {"on_each_member's_sign": {"agree": 17, "disagree": 0}, "on_each_pair's_order": {"agree": 124, "disagree": 7, "too_close_to_tell": 5}, "mean_difference": 0.162, "mean_absolute_difference_as_percent_of_the_mean_size": 9.4, "mean_absolute_difference_in_changes_between_members_as_percent_of_their_mean_size": 19.9}, "B2GP-PLYP-D3(BJ) against ωB97M-V": {"on_each_member's_sign": {"agree": 17, "disagree": 0}, "on_each_pair's_order": {"agree": 125, "disagree": 3, "too_close_to_tell": 8}, "mean_difference": 0.0729, "mean_absolute_difference_as_percent_of_the_mean_size": 5.4, "mean_absolute_difference_in_changes_between_members_as_percent_of_their_mean_size": 12.4}, "CCSD(T) against ωB97M-V": {"on_each_member's_sign": {"agree": 17, "disagree": 0}, "on_each_pair's_order": {"agree": 129, "disagree": 2, "too_close_to_tell": 5}, "mean_difference": 0.00882, "mean_absolute_difference_as_percent_of_the_mean_size": 3.6, "mean_absolute_difference_in_changes_between_members_as_percent_of_their_mean_size": 9.3}}}, {"quantity": "the threshold at 0 K of dissociative ionisation, in eV", "methods_and_checks": ["A threshold is the least energy that an electron has to bring for the parts at rest, with no barrier or resonance calculated, and a negative one means that the step gives out energy. Single points in PySCF, in a triple-zeta basis with diffuse functions (quadruple zeta for CCSD(T)), on ωB97X-D3(BJ) structures, with a shared spin–orbit shift and, unless the value is vertical, zero-point energy. A member may never have been made. Each ion has the lowest form that any start reached. Other isomers weren't searched for, and may lie lower. The check that follows covers only the members that are marked as within it. On 16 measured thresholds of dissociative ionisation (of halomethanes, three hydrides and three carbonyls), ωB97M-V is off by a mean of 0.25 eV (2.1%), which passes the limit of 3% that was set beforehand, as do its trends."], "members": [{"member": "e⁻ + ZrCl2(NH2) → ZrCl2⁺ + NH2 + 2 e⁻", "ωB97M-V": 11.76, "PBE0-D3(BJ)": 11.67, "r²SCAN-D4": 11.62, "B2GP-PLYP-D3(BJ)": 11.79, "CCSD(T)": 11.86}, {"member": "e⁻ + HfCl2(NH2) → HfCl2⁺ + NH2 + 2 e⁻", "ωB97M-V": 12.08, "PBE0-D3(BJ)": 11.97, "r²SCAN-D4": 11.99, "B2GP-PLYP-D3(BJ)": 12.03, "CCSD(T)": 12.09}, {"member": "e⁻ + TaCl2(NH2) → TaCl2⁺ + NH2 + 2 e⁻", "note": "The methods disagree on the spin of TaCl2(NH2): the triplet is lower in PBE0-D3(BJ), by up to 0.06 eV. The relaxed TaCl2(NH2) is taken as the singlet in every method. In ωB97M-V, TaCl2(NH2) is a mixture of spins (⟨S²⟩ is 0.53, against 0.00 for a pure singlet), and no energy is corrected for that.", "ωB97M-V": 12.28, "PBE0-D3(BJ)": 12.09, "r²SCAN-D4": 12.08, "B2GP-PLYP-D3(BJ)": 12.19, "CCSD(T)": 12.21}, {"member": "e⁻ + MoCl2(NH2) → MoCl2⁺ + NH2 + 2 e⁻", "ωB97M-V": 12.32, "PBE0-D3(BJ)": 12.24, "r²SCAN-D4": 12.1, "B2GP-PLYP-D3(BJ)": 12.26, "CCSD(T)": 12.31}, {"member": "e⁻ + WCl2(NH2) → WCl2⁺ + NH2 + 2 e⁻", "ωB97M-V": 12.32, "PBE0-D3(BJ)": 12.25, "r²SCAN-D4": 12.12, "B2GP-PLYP-D3(BJ)": 12.26, "CCSD(T)": 12.22}, {"member": "e⁻ + RuCl2(NH2) → RuCl2⁺ + NH2 + 2 e⁻", "ωB97M-V": 11.96, "PBE0-D3(BJ)": 11.83, "r²SCAN-D4": 11.71, "B2GP-PLYP-D3(BJ)": 11.96, "CCSD(T)": 11.98}, {"member": "e⁻ + CoCl2(NH2) → CoCl2⁺ + NH2 + 2 e⁻", "note": "In B2GP-PLYP-D3(BJ), CoCl2(NH2) slid away from the electronic state that it started in.", "ωB97M-V": 12.07, "PBE0-D3(BJ)": 11.88, "r²SCAN-D4": 11.89, "B2GP-PLYP-D3(BJ)": 11.63, "CCSD(T)": 12.04}, {"member": "e⁻ + RhCl2(NH2) → RhCl2⁺ + NH2 + 2 e⁻", "note": "The methods disagree on the spin of RhCl2(NH2): the triplet is lower in ωB97M-V, by up to 0.02 eV. The relaxed RhCl2(NH2) is taken as the singlet in every method. The methods disagree on the spin of RhCl2⁺: the triplet is lower in ωB97M-V, by up to 0.05 eV. The relaxed RhCl2⁺ is taken as the quintet in every method.", "ωB97M-V": 12.3, "PBE0-D3(BJ)": 12.08, "r²SCAN-D4": 11.99, "B2GP-PLYP-D3(BJ)": 12.38, "CCSD(T)": 12.44}, {"member": "e⁻ + IrCl2(NH2) → IrCl2⁺ + NH2 + 2 e⁻", "ωB97M-V": 12.61, "PBE0-D3(BJ)": 12.47, "r²SCAN-D4": 12.4, "B2GP-PLYP-D3(BJ)": 12.74, "CCSD(T)": 12.7}, {"member": "e⁻ + BCl2(NH2) → BCl2⁺ + NH2 + 2 e⁻", "ωB97M-V": 13.07, "PBE0-D3(BJ)": 13.09, "r²SCAN-D4": 12.93, "B2GP-PLYP-D3(BJ)": 13.02, "CCSD(T)": 13.09}, {"member": "e⁻ + AlCl2(NH2) → AlCl2⁺ + NH2 + 2 e⁻", "ωB97M-V": 12.37, "PBE0-D3(BJ)": 12.31, "r²SCAN-D4": 12.28, "B2GP-PLYP-D3(BJ)": 12.35, "CCSD(T)": 12.43}, {"member": "e⁻ + GaCl2(NH2) → GaCl2⁺ + NH2 + 2 e⁻", "ωB97M-V": 11.8, "PBE0-D3(BJ)": 11.72, "r²SCAN-D4": 11.73, "B2GP-PLYP-D3(BJ)": 11.79, "CCSD(T)": 11.9}, {"member": "e⁻ + InCl2(NH2) → InCl2⁺ + NH2 + 2 e⁻", "ωB97M-V": 11.04, "PBE0-D3(BJ)": 10.92, "r²SCAN-D4": 10.93, "B2GP-PLYP-D3(BJ)": 11.01, "CCSD(T)": 11.1}, {"member": "e⁻ + SiCl2(NH2) → SiCl2⁺ + NH2 + 2 e⁻", "ωB97M-V": 12.24, "PBE0-D3(BJ)": 12.29, "r²SCAN-D4": 12.22, "B2GP-PLYP-D3(BJ)": 12.27, "CCSD(T)": 12.34}, {"member": "e⁻ + GeCl2(NH2) → GeCl2⁺ + NH2 + 2 e⁻", "ωB97M-V": 11.7, "PBE0-D3(BJ)": 11.68, "r²SCAN-D4": 11.66, "B2GP-PLYP-D3(BJ)": 11.71, "CCSD(T)": 11.78}, {"member": "e⁻ + SnCl2(NH2) → SnCl2⁺ + NH2 + 2 e⁻", "ωB97M-V": 11.2, "PBE0-D3(BJ)": 11.12, "r²SCAN-D4": 11.13, "B2GP-PLYP-D3(BJ)": 11.15, "CCSD(T)": 11.24}], "agreement": {"margin": 0.05, "all methods": {"on_each_member's_sign": {"agree": 16, "disagree": 0}, "on_each_pair's_order": {"agree": 95, "disagree": 10, "too_close_to_tell": 15}}, "PBE0-D3(BJ) against ωB97M-V": {"on_each_member's_sign": {"agree": 16, "disagree": 0}, "on_each_pair's_order": {"agree": 102, "disagree": 1, "too_close_to_tell": 17}, "mean_difference": -0.0944, "mean_absolute_difference_as_percent_of_the_mean_size": 0.9, "mean_absolute_difference_in_changes_between_members_as_percent_of_their_mean_size": 15.0}, "r²SCAN-D4 against ωB97M-V": {"on_each_member's_sign": {"agree": 16, "disagree": 0}, "on_each_pair's_order": {"agree": 102, "disagree": 3, "too_close_to_tell": 15}, "mean_difference": -0.146, "mean_absolute_difference_as_percent_of_the_mean_size": 1.2, "mean_absolute_difference_in_changes_between_members_as_percent_of_their_mean_size": 17.1}, "B2GP-PLYP-D3(BJ) against ωB97M-V": {"on_each_member's_sign": {"agree": 16, "disagree": 0}, "on_each_pair's_order": {"agree": 102, "disagree": 4, "too_close_to_tell": 14}, "mean_difference": -0.0363, "mean_absolute_difference_as_percent_of_the_mean_size": 0.6, "mean_absolute_difference_in_changes_between_members_as_percent_of_their_mean_size": 19.8}, "CCSD(T) against ωB97M-V": {"on_each_member's_sign": {"agree": 16, "disagree": 0}, "on_each_pair's_order": {"agree": 106, "disagree": 1, "too_close_to_tell": 13}, "mean_difference": 0.0381, "mean_absolute_difference_as_percent_of_the_mean_size": 0.5, "mean_absolute_difference_in_changes_between_members_as_percent_of_their_mean_size": 13.7}}}, {"quantity": "the threshold at 0 K of dissociative attachment, with the electron on what remains, in eV", "methods_and_checks": ["A threshold is the least energy that an electron has to bring for the parts at rest, with no barrier or resonance calculated, and a negative one means that the step gives out energy. Single points in PySCF, in a triple-zeta basis with diffuse functions (quadruple zeta for CCSD(T)), on ωB97X-D3(BJ) structures, with a shared spin–orbit shift and, unless the value is vertical, zero-point energy. A member may never have been made. Each ion has the lowest form that any start reached. Other isomers weren't searched for, and may lie lower. Thresholds of attachment aren't checked against measurements."], "members": [{"member": "e⁻ + ZrCl2(NH2) → ZrCl2⁻ + NH2", "ωB97M-V": 3.0, "PBE0-D3(BJ)": 3.18, "r²SCAN-D4": 3.09, "B2GP-PLYP-D3(BJ)": 3.09, "CCSD(T)": 3.02}, {"member": "e⁻ + HfCl2(NH2) → HfCl2⁻ + NH2", "ωB97M-V": 3.17, "PBE0-D3(BJ)": 3.29, "r²SCAN-D4": 3.41, "B2GP-PLYP-D3(BJ)": 3.22, "CCSD(T)": 3.13}, {"member": "e⁻ + TaCl2(NH2) → TaCl2⁻ + NH2", "note": "The methods disagree on the spin of TaCl2(NH2): the triplet is lower in PBE0-D3(BJ), by up to 0.06 eV. The relaxed TaCl2(NH2) is taken as the singlet in every method. The methods disagree on the spin of TaCl2⁻: the singlet is lower in r²SCAN-D4, by up to 0.10 eV. The relaxed TaCl2⁻ is taken as the triplet in every method. Its own record has more doubts.", "ωB97M-V": 2.87, "PBE0-D3(BJ)": 2.98, "r²SCAN-D4": 3.19, "B2GP-PLYP-D3(BJ)": 2.92, "CCSD(T)": 2.77}, {"member": "e⁻ + MoCl2(NH2) → MoCl2⁻ + NH2", "ωB97M-V": 1.28, "PBE0-D3(BJ)": 1.22, "r²SCAN-D4": 1.24, "B2GP-PLYP-D3(BJ)": 1.34, "CCSD(T)": 1.24}, {"member": "e⁻ + WCl2(NH2) → WCl2⁻ + NH2", "note": "The methods disagree on the spin of WCl2⁻: the sextet is lower in PBE0-D3(BJ) and r²SCAN-D4, by up to 0.41 eV. The relaxed WCl2⁻ is taken as the quartet in every method.", "ωB97M-V": 2.14, "PBE0-D3(BJ)": 2.45, "r²SCAN-D4": 2.56, "B2GP-PLYP-D3(BJ)": 2.31, "CCSD(T)": 2.17}, {"member": "e⁻ + RuCl2(NH2) → RuCl2⁻ + NH2", "ωB97M-V": -0.56, "PBE0-D3(BJ)": -0.3, "r²SCAN-D4": -0.19, "B2GP-PLYP-D3(BJ)": -0.36, "CCSD(T)": -0.45}, {"member": "e⁻ + CoCl2(NH2) → CoCl2⁻ + NH2", "note": "In B2GP-PLYP-D3(BJ), CoCl2(NH2) slid away from the electronic state that it started in. In the reference determinant of B2GP-PLYP-D3(BJ), CoCl2⁻ is a mixture of spins (⟨S²⟩ is 2.17, against 2.00 for a pure triplet), which makes B2GP-PLYP-D3(BJ) less sure.", "ωB97M-V": -1.29, "PBE0-D3(BJ)": -0.93, "r²SCAN-D4": -0.59, "B2GP-PLYP-D3(BJ)": -1.69, "CCSD(T)": -1.05}, {"member": "e⁻ + RhCl2(NH2) → RhCl2⁻ + NH2", "note": "The methods disagree on the spin of RhCl2(NH2): the triplet is lower in ωB97M-V, by up to 0.02 eV. The relaxed RhCl2(NH2) is taken as the singlet in every method. ωB97M-V is 0.36 eV from CCSD(T) for this value, so the main value is unsure. Its own record has more doubts.", "ωB97M-V": -1.42, "PBE0-D3(BJ)": -1.09, "r²SCAN-D4": -0.87, "B2GP-PLYP-D3(BJ)": -0.99, "CCSD(T)": -1.06}, {"member": "e⁻ + IrCl2(NH2) → IrCl2⁻ + NH2", "ωB97M-V": -0.51, "PBE0-D3(BJ)": -0.24, "r²SCAN-D4": -0.2, "B2GP-PLYP-D3(BJ)": -0.21, "CCSD(T)": -0.34}, {"member": "e⁻ + BCl2(NH2) → BCl2⁻ + NH2", "ωB97M-V": 4.44, "PBE0-D3(BJ)": 4.48, "r²SCAN-D4": 4.36, "B2GP-PLYP-D3(BJ)": 4.5, "CCSD(T)": 4.32}, {"member": "e⁻ + AlCl2(NH2) → AlCl2⁻ + NH2", "ωB97M-V": 2.21, "PBE0-D3(BJ)": 2.14, "r²SCAN-D4": 2.24, "B2GP-PLYP-D3(BJ)": 2.29, "CCSD(T)": 2.26}, {"member": "e⁻ + GaCl2(NH2) → GaCl2⁻ + NH2", "ωB97M-V": 0.56, "PBE0-D3(BJ)": 0.57, "r²SCAN-D4": 0.52, "B2GP-PLYP-D3(BJ)": 0.66, "CCSD(T)": 0.68}, {"member": "e⁻ + InCl2(NH2) → InCl2⁻ + NH2", "ωB97M-V": -0.36, "PBE0-D3(BJ)": -0.43, "r²SCAN-D4": -0.51, "B2GP-PLYP-D3(BJ)": -0.47, "CCSD(T)": -0.38}, {"member": "e⁻ + SiCl2(NH2) → SiCl2⁻ + NH2", "ωB97M-V": 1.54, "PBE0-D3(BJ)": 1.53, "r²SCAN-D4": 1.54, "B2GP-PLYP-D3(BJ)": 1.6, "CCSD(T)": 1.56}, {"member": "e⁻ + GeCl2(NH2) → GeCl2⁻ + NH2", "ωB97M-V": 0.15, "PBE0-D3(BJ)": 0.18, "r²SCAN-D4": 0.15, "B2GP-PLYP-D3(BJ)": 0.2, "CCSD(T)": 0.19}, {"member": "e⁻ + SnCl2(NH2) → SnCl2⁻ + NH2", "ωB97M-V": -0.34, "PBE0-D3(BJ)": -0.33, "r²SCAN-D4": -0.35, "B2GP-PLYP-D3(BJ)": -0.38, "CCSD(T)": -0.34}], "agreement": {"margin": 0.05, "all methods": {"on_each_member's_sign": {"agree": 16, "disagree": 0}, "on_each_pair's_order": {"agree": 111, "disagree": 7, "too_close_to_tell": 2}}, "PBE0-D3(BJ) against ωB97M-V": {"on_each_member's_sign": {"agree": 16, "disagree": 0}, "on_each_pair's_order": {"agree": 113, "disagree": 4, "too_close_to_tell": 3}, "mean_difference": 0.114, "mean_absolute_difference_as_percent_of_the_mean_size": 8.7, "mean_absolute_difference_in_changes_between_members_as_percent_of_their_mean_size": 8.4}, "r²SCAN-D4 against ωB97M-V": {"on_each_member's_sign": {"agree": 16, "disagree": 0}, "on_each_pair's_order": {"agree": 112, "disagree": 6, "too_close_to_tell": 2}, "mean_difference": 0.169, "mean_absolute_difference_as_percent_of_the_mean_size": 13.0, "mean_absolute_difference_in_changes_between_members_as_percent_of_their_mean_size": 13.7}, "B2GP-PLYP-D3(BJ) against ωB97M-V": {"on_each_member's_sign": {"agree": 16, "disagree": 0}, "on_each_pair's_order": {"agree": 112, "disagree": 4, "too_close_to_tell": 4}, "mean_difference": 0.0719, "mean_absolute_difference_as_percent_of_the_mean_size": 8.7, "mean_absolute_difference_in_changes_between_members_as_percent_of_their_mean_size": 8.8}, "CCSD(T) against ωB97M-V": {"on_each_member's_sign": {"agree": 16, "disagree": 0}, "on_each_pair's_order": {"agree": 115, "disagree": 0, "too_close_to_tell": 5}, "mean_difference": 0.0525, "mean_absolute_difference_as_percent_of_the_mean_size": 5.7, "mean_absolute_difference_in_changes_between_members_as_percent_of_their_mean_size": 6.6}}}]}